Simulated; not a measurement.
{"formula": "C16H12N4O4Zn", "space_group": "C2/c", "property": "electric field gradients and quadrupole couplings", "method": {"name": "r²SCAN+rVV10", "program": "dft", "known_error": "In our tests on 74 crystals, 83 quadrupole couplings of various elements lay typically 10% from the measured ones, and within 25% four times in five, though small ones can be far off."}, "notes": ["The gradients are for atoms at rest. Vzz is the tensor's principal value of largest size. A coupling is the size of eQVzz/h, for the isotope's tabulated quadrupole moment Q (Stone, IAEA, INDC(NDS)-0833, 2021). A site's number counts its element's sites in the structure's order.", "Our tests had no ²H, and no ¹⁴N in a molecule. Where water or a CH₃, NH₃ or NH₄ group turns, a measured coupling is an average, and can be far smaller.", "The remaining notes are on the crystal's structure and ground state.", "The gap in r²SCAN+rVV10 is typically 20 to 30% too narrow, by our tests."], "caution": "Some of these results are doubtful; see the notes after them.", "structure": {"cell": {"a": 13.107, "b": 19.012, "c": 7.08, "beta": 123.94}, "sites": [["Zn", "4e", 0, 0.1933, 0.25], ["C", "8f", 0.0109, 0.4266, 0.0145], ["C", "8f", 0.0702, 0.08, 0.5952], ["C", "8f", 0.1047, 0.4574, 0.6088], ["C", "8f", 0.1144, 0.4696, 0.1215], ["C", "8f", 0.1516, 0.2215, 0.1113], ["C", "8f", 0.1646, 0.0368, 0.7425], ["C", "8f", 0.2056, 0.2629, 0.0091], ["C", "8f", 0.2312, 0.1172, 0.6106], ["O", "8f", 0.0784, 0.256, 0.1458], ["O", "8f", 0.1773, 0.1585, 0.159], ["N", "8f", 0.1126, 0.1295, 0.5126], ["N", "8f", 0.2333, 0.4388, 0.2478], ["H", "8f", 0.0244, 0.0802, 0.9578], ["H", "8f", 0.0205, 0.3698, 0.0251], ["H", "8f", 0.1693, -0.0081, 0.8397], ["H", "8f", 0.1861, 0.4245, 0.6995], ["H", "8f", 0.1712, 0.3157, 0.9495], ["H", "8f", 0.2076, 0.3541, 0.4175]], "relaxed_in": "r²SCAN+rVV10", "starting_structure": "a measured one from the Crystallography Open Database"}, "values": {"sites": {"Zn": {"Vzz_1e21_V_per_m2": 1.57, "asymmetry": 0.76, "isotope": "67Zn", "quadrupole_coupling_size_MHz": 4.64, "highest_NQR_line_MHz": 1.28}, "C1": {"Vzz_1e21_V_per_m2": 2.85, "asymmetry": 0.24}, "C2": {"Vzz_1e21_V_per_m2": -2.48, "asymmetry": 0.13}, "C3": {"Vzz_1e21_V_per_m2": 2.88, "asymmetry": 0.27}, "C4": {"Vzz_1e21_V_per_m2": -3.06, "asymmetry": 0.42}, "C5": {"Vzz_1e21_V_per_m2": 3.62, "asymmetry": 0.43}, "C6": {"Vzz_1e21_V_per_m2": -2.4, "asymmetry": 0.82}, "C7": {"Vzz_1e21_V_per_m2": 3.31, "asymmetry": 0.49}, "C8": {"Vzz_1e21_V_per_m2": -2.21, "asymmetry": 0.2}, "O1": {"Vzz_1e21_V_per_m2": 10.4, "asymmetry": 0.82, "isotope": "17O", "quadrupole_coupling_size_MHz": 6.46, "highest_NQR_line_MHz": 1.76}, "O2": {"Vzz_1e21_V_per_m2": -13.6, "asymmetry": 0.31, "isotope": "17O", "quadrupole_coupling_size_MHz": 8.39, "highest_NQR_line_MHz": 2.47}, "N1": {"Vzz_1e21_V_per_m2": -4.69, "asymmetry": 0.53, "Vzz_axis": "at 53° to its shortest bond (to C)", "isotope": "14N", "quadrupole_coupling_size_MHz": 2.32, "highest_NQR_line_MHz": 2.05}, "N2": {"Vzz_1e21_V_per_m2": -4.67, "asymmetry": 0.13, "Vzz_axis": "at 90° to its shortest bond (to C)", "isotope": "14N", "quadrupole_coupling_size_MHz": 2.31, "highest_NQR_line_MHz": 1.81}, "H1": {"Vzz_1e21_V_per_m2": 2.88, "asymmetry": 0.07, "isotope": "2H", "quadrupole_coupling_size_MHz": 0.199, "highest_NQR_line_MHz": 0.153}, "H2": {"Vzz_1e21_V_per_m2": 2.65, "asymmetry": 0.07, "isotope": "2H", "quadrupole_coupling_size_MHz": 0.183, "highest_NQR_line_MHz": 0.141}, "H3": {"Vzz_1e21_V_per_m2": 2.99, "asymmetry": 0.1, "isotope": "2H", "quadrupole_coupling_size_MHz": 0.207, "highest_NQR_line_MHz": 0.16}, "H4": {"Vzz_1e21_V_per_m2": 2.64, "asymmetry": 0.07, "isotope": "2H", "quadrupole_coupling_size_MHz": 0.182, "highest_NQR_line_MHz": 0.14}, "H5": {"Vzz_1e21_V_per_m2": 2.86, "asymmetry": 0.03, "isotope": "2H", "quadrupole_coupling_size_MHz": 0.198, "highest_NQR_line_MHz": 0.15}, "H6": {"Vzz_1e21_V_per_m2": 2.89, "asymmetry": 0.12, "isotope": "2H", "quadrupole_coupling_size_MHz": 0.2, "highest_NQR_line_MHz": 0.156}}}, "ground_state": {"method": "r²SCAN+rVV10", "program": "dft", "energy_above_hull_meV_per_atom": 222, "magnetic_order": "none"}, "notes_on_the_results": {"notes": ["By Löwdin's projections, N1's p orbital along the axis of Vzz holds 1.55 electrons, and the two across it 1.24 each on average; N2's p orbital along the axis of Vzz holds 1.46 electrons, and the two across it 1.20 each on average. These counts move charge from anions to cations, so they compare only between sites with like neighbours, and to about 0.03 electron. In our tests such counts followed large changes of a gradient, but not always those of about 10%.", "Where the asymmetry is near 1, Vzz's sign and axis say little.", "The remaining notes are on the crystal's structure and ground state.", "Its volume ends 5% smaller than in the measured structure from which it began."]}, "run_times": {"this_property": ["r²SCAN+rVV10 single point with electric field gradients (74 atoms, 60 k-points): 27 s on 16 vCPUs (AMD EPYC).", "r²SCAN+rVV10 single point (74 atoms, 60 k-points): 51 s on 16 vCPUs (AMD EPYC).", "Together these used 21 vCPU-minutes."]}}